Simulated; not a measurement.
{"formula": "LiSrAlF6", "space_group": "P-31c", "property": "electronic permittivity and Born charges", "method": {"name": "HSE06 perturbation theory, with the ions held, on the structure from r²SCAN", "program": "dft", "known_error": "In our tests of HSE06 on 19 crystals without moments, the electronic permittivity was typically 2% from the measured one, and at worst 35% too low."}, "notes": ["The indices and the reflectance, at normal incidence, hold well below the gap and above the vibrations, and the polarisability is by Clausius and Mossotti's relation. A single permittivity is a mean over directions, and the single index and the reflectance follow from the mean electronic permittivity. The principal indices are listed lowest first, and the birefringence is their spread.", "Tensors have x along a and y in the plane of a and b, and a Born tensor is that of the atom at its site's listed position, with a row for each direction of the field.", "The structure's stability wasn't tested in HSE06.", "The remaining notes are on the crystal's structure and ground state.", "The gap of a halide in r²SCAN is typically 25 to 35% too narrow, by our tests."], "values": {"electronic_permittivity": 1.93, "refractive_index": 1.39, "principal_refractive_indices": [1.387, 1.387, 1.394], "birefringence": 0.007, "reflectance_below_the_gap": 0.027, "electronic_polarisability_Å3_per_formula_unit": 6.45, "electronic_permittivity_tensor": [[1.92, 0, 0], [0, 1.92, 0], [0, 0, 1.94]], "born_charges_e": [{"site": "Li", "mean": 1.06, "tensor": [[1.12, 0, 0], [0, 1.12, 0], [0, 0, 0.95]]}, {"site": "Sr", "mean": 2.42, "tensor": [[2.33, -0.04, 0], [0.04, 2.33, 0], [0, 0, 2.6]]}, {"site": "Al", "mean": 2.83, "tensor": [[2.84, 0, 0], [0, 2.84, 0], [0, 0, 2.79]]}, {"site": "F", "mean": -1.05, "tensor": [[-0.95, -0.04, 0.02], [-0.06, -1.14, -0.32], [0.01, -0.31, -1.06]]}]}, "measured": ["Measured on LiSrAlF6 (colquiriite, P-31c): refractive index 1.4 (single crystal, Cr3+-doped laser crystal).", "Measured on LiSrAlF6 (colquiriite, P-31c): refractive index 1.4 (single crystal, Cr-doped laser crystal).", "Measured on LiSrAlF6 (P-31c): refractive index 1.41 (single crystal, Cr-doped laser crystal)."], "structure": {"cell": {"a": 5.06, "c": 10.293}, "sites": [["Li", "2c", "1/3", "2/3", 0.25], ["Sr", "2b", 0, 0, 0], ["Al", "2d", "2/3", "1/3", 0.25], ["F", "12i", 0.029, 0.3862, 0.6491]], "relaxed_in": "r²SCAN", "starting_structure": "a calculated one from the Materials Project"}, "ground_state": {"method": "r²SCAN", "program": "dft", "energy_above_hull_meV_per_atom": 0, "magnetic_order": "none"}, "notes_on_the_results": {"notes": ["The remaining notes are on the crystal's structure and ground state.", "The crystal's relaxation began in space group P2_1/c with 36 atoms in the primitive cell, and ended within 0.03 Å of the higher symmetry of space group P-31c."]}, "run_times": {"this_property": ["HSE06 single point (18 atoms, 12 k-points): 12 s on 16 vCPUs (Intel Xeon).", "HSE06 DFPT permittivity and Born charges with their ground state (18 atoms, 12 k-points, further k-points of its own for the field's response): 47 s on 16 vCPUs (Intel Xeon).", "Together these used 16 vCPU-minutes."]}}